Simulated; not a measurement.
{"formula": "Ba2Ag", "space_group": "Pnma", "property": "Bader charges", "method": {"name": "r²SCAN+rVV10, with Bader's analysis of the density", "program": "our DFT code", "known_error": "In our tests on over 100 crystals, our DFT code's and VASP's mean charges of an element differed by 0.01 e in the median, and by about 0.3 e at most, in perchlorates, where our DFT code's match a calculation with all the electrons."}, "notes": ["Sites are numbered by element in the order of the structure's list, and are given only where an element's atoms differ by 0.05 e or more.", "A Bader charge is not an oxidation state: in a salt it's usually smaller, and in an alloy it also counts how the atoms share the space.", "Our own script averages the atoms' charges, and gives any maximum of the density on a bond between two like atoms of a non-metal or metalloid to those atoms.", "Electrons between the atoms, as in an electride, count as an atom's unless the density has a maximum there.", "The remaining notes are on the crystal's structure and ground state.", "r²SCAN+rVV10 can give a metal moments that are too large, or that the real one lacks, and can choose the wrong order."], "caution": "The crystal's structure or ground state is in some doubt; see the notes after the results.", "values": {"mean_charges_e": {"Ba": 0.58, "Ag": -1.16}, "charges_of_unlike_sites_e": {"Ba1": 0.52, "Ba2": 0.64}, "mean_basin_volumes_Å3": {"Ba": 48.7, "Ag": 38.3}}, "structure": {"cell": {"a": 6.954, "b": 4.801, "c": 16.255}, "sites": [["Ba", "4c", 0.1356, 0.25, 0.1665], ["Ba", "4c", 0.3606, 0.25, 0.9069], ["Ag", "4c", 0.386, 0.25, 0.5162]], "relaxed_in": "r²SCAN+rVV10", "starting_structure": "a calculated one from the Alexandria database"}, "ground_state": {"method": "r²SCAN+rVV10", "program": "our DFT code", "energy_above_hull_meV_per_atom": 7, "magnetic_order": "ferromagnetic"}, "notes_on_the_results": {"notes": ["The remaining notes are on the crystal's structure and ground state.", "Another structure of this formula, one built by analogy with a form of Mg₂Ag, in space group I4/mmm, lies 6 meV per atom below the crystal.", "In its magnetic order, a distortion shifts atoms by up to 0.02 Å, which is averaged out in the structure that is given."]}, "run_times": {"this_property": ["Our DFT code, r²SCAN+rVV10 single point with Bader charges, with its SCF unconverged (24 atoms, 105 k-points, spin-polarised): 19 min on 16 vCPUs (AMD EPYC).", "Our DFT code, r²SCAN+rVV10 single point with Bader charges (24 atoms, 105 k-points, spin-polarised): 50 min on 32 vCPUs (AMD EPYC).", "Together these used 32 vCPU-hours."]}}